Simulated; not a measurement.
{"formula": "LiAlSi2O6", "space_group": "C2/c", "property": "refractive index and optical absorption", "method": {"name": "r²SCAN by independent particles, moved to HSE06's gap, without excitons, local fields, phonons or spin–orbit coupling", "program": "dft", "known_error": "In our tests on 54 crystals with direct gaps over 1.2 eV, it missed the refractive index measured below the gap by 3% on average, while Abbe numbers were about a quarter too high, and absorption near the edge was often only half the measured."}, "notes": ["The onsets share the error of HSE06's gap. In our tests on 19 crystals other than halides to which it gave over 6 eV, HSE06 missed the measured gap, mostly an edge of absorption, by 0.65 eV on average, and was usually too narrow.", "The remaining notes are on the crystal's structure and ground state.", "The gap in r²SCAN is typically 20 to 30% too narrow, by our tests."], "structure": {"cell": {"a": 9.495, "b": 8.388, "c": 5.221, "beta": 110.42}, "sites": [["Li", "4e", 0, 0.2284, 0.25], ["Al", "4e", 0, 0.5929, 0.25], ["Si", "8f", 0.2061, 0.0937, 0.7416], ["O", "8f", 0.1095, 0.4171, 0.1416], ["O", "8f", 0.1348, 0.2673, 0.6997], ["O", "8f", 0.1441, 0.0158, 0.4367]], "relaxed_in": "r²SCAN", "starting_structure": "a measured one from the Crystallography Open Database"}, "values": {"refractive_index_at_long_wavelengths": 1.63, "electronic_permittivity": 2.66, "refractive_index_at_589_nm": 1.64, "refractive_index_at_589_nm_by_polarisation": {"at 27° from a": 1.64, "along b": 1.64, "at 48° from c": 1.65}, "birefringence_at_long_wavelengths": 0.012, "birefringence_at_589_nm": 0.012, "abbe_number": 88, "onset_of_direct_absorption_at_1_per_μm_eV": 7.89, "onset_above_band_gap_eV": 0.35, "onset_of_direct_absorption_at_10_per_μm_eV": 8.85, "direct_absorption_at_589_nm_per_μm": 0, "efficiency_of_an_ideal_solar_cell_0.5_μm_thick_by_direct_absorption_percent": 0.0}, "measured": ["Measured: refractive index 1.66 (spodumene, at 589 nm, approximate average for gem material).", "Measured: refractive index 1.666 (spodumene, at 589 nm).", "Measured: refractive index 1.67 (spodumene, at 589 nm, mean index).", "Measured: refractive index 1.66 (spodumene, at 589 nm).", "Measured: size of the birefringence 0.015 (spodumene (kunzite), single crystal, at 589 nm).", "Measured: size of the birefringence 0.015 (spodumene, single crystal, natural gem mineral)."], "ground_state": {"method": "r²SCAN", "program": "dft", "energy_above_hull_meV_per_atom": 7, "magnetic_order": "none"}, "notes_on_the_results": {"notes": ["Every transition is moved up by 1.09 eV, which makes the least direct gap 7.64 eV, as in HSE06. The band gap in HSE06 is 7.54 eV, and without phonons nothing is absorbed between the two.", "The transition across r²SCAN's least direct gap, at Γ, is allowed: its Kane energy 2|p|²/m is 1.23 eV, as a mean over polarisations.", "Some polarisation reaches 1 per μm at 7.67 eV, and at 8.28 eV all of them do, a spread of 0.62 eV. The first polarisation lies at 4° from c and the last along b, 90° apart.", "Up to 15 eV, the mean ε₂, smoothed, has peaks of 3.5 at 12.4 eV and 3.5 at 13.3 eV."]}, "run_times": {"this_property": ["HSE06 single point with band energies (20 atoms, 30 k-points, bands at 4 k-points): 62 s on 16 vCPUs (Intel Xeon).", "r²SCAN single point with independent-particle optics, 2 runs (20 atoms, 90 k-points): 13 s (1 k-point for the optics, 38 empty bands) and 2.7 min (54 empty bands) on 4 vCPUs (AMD EPYC).", "Together these used 28 vCPU-minutes."]}}